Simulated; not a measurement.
{"formula": "Ca3GaN3", "space_group": "P6_3/m", "property": "Seebeck coefficient against doping and temperature", "of": {"carriers": "holes"}, "method": {"name": "Boltzmann equation at a constant relaxation time, on r²SCAN's bands with spin–orbit coupling", "program": "The DFT code and BoltzTraP2 26.3.1", "known_error": "In our only tests with gaps over 1 eV in r²SCAN, on three oxides and TiCoSb, whose gaps reach 2.2 eV, it fell short of all 14 measured coefficients, typically by a third."}, "notes": ["BoltzTraP2 interpolated the bands from 70 k-points that symmetry leaves distinct, and misses further points near the edges by about 3 meV.", "Each mass is that of one parabolic band with as many holes and the same conductivity or Seebeck coefficient.", "The values without an axis are for grains of all orientations side by side.", "While one sign of carrier conducts, the coefficient depends on how the relaxation time changes with energy, and not on its length. The second set of values has scattering in proportion to the density of states, which in doped crystals missed measurements by more, nearly always falling short, and sometimes had the wrong sign.", "Doping only moves the Fermi level in the static crystal's bands, which is crude at 10²¹ per cm³. Phonon drag and polarons are left out, and whether the crystal can be so doped or so heated isn't calculated.", "The remaining notes are on the crystal's structure and ground state.", "The gap in r²SCAN is typically 20 to 30% too narrow, by our tests."], "caution": "Some of these results are doubtful; see the notes after them.", "values": {"net_doping_per_cm3": [1e+18, 1e+19, 1e+20, 1e+21], "seebeck_coefficient_microvolt_per_K": {"300 K": [675, 476, 278, 93], "600 K": [740, 542, 343, 151], "900 K": [763, 589, 391, 198]}, "seebeck_coefficient_with_scattering_by_density_of_states_microvolt_per_K": {"300 K": [661, 463, 265, 67], "600 K": [708, 509, 310, 108], "900 K": [69, 533, 345, 146]}, "seebeck_coefficient_by_axis_microvolt_per_K": {"a": {"300 K": [684, 486, 289, 105], "600 K": [748, 550, 352, 156], "900 K": [736, 594, 396, 202]}, "c": {"300 K": [671, 472, 274, 87], "600 K": [736, 538, 340, 148], "900 K": [777, 587, 389, 197]}}, "conductivity_over_relaxation_time_1e18_per_ohm_m_s": {"300 K": [0.016, 0.16, 1.6, 16], "600 K": [0.014, 0.14, 1.4, 13], "900 K": [0.011, 0.11, 1.1, 9.6]}, "conductivity_over_relaxation_time_by_axis_1e18_per_ohm_m_s": {"a": {"300 K": [0.0071, 0.071, 0.71, 7.6], "600 K": [0.0067, 0.067, 0.66, 6.3], "900 K": [0.0054, 0.052, 0.52, 4.8]}, "c": {"300 K": [0.035, 0.35, 3.5, 32], "600 K": [0.029, 0.29, 2.9, 26], "900 K": [0.022, 0.22, 2.2, 19]}}, "undoped_seebeck_coefficient_microvolt_per_K": {"900 K": -554}, "undoped_seebeck_coefficient_with_scattering_by_density_of_states_microvolt_per_K": {"900 K": -687}, "undoped_seebeck_coefficient_by_axis_microvolt_per_K": {"a": {"900 K": -662}, "c": {"900 K": -272}}, "undoped_conductivity_over_relaxation_time_1e18_per_ohm_m_s": {"900 K": 0.0041}, "undoped_conductivity_over_relaxation_time_by_axis_1e18_per_ohm_m_s": {"a": {"900 K": 0.0044}, "c": {"900 K": 0.0034}}, "undoped_carriers_of_each_sign_per_cm3": {"900 K": 4e+16}, "fermi_level_below_the_valence_band_top_eV": {"300 K": [-0.15, -0.09, -0.03, 0.07], "600 K": [-0.34, -0.22, -0.1, 0.04], "900 K": [-0.56, -0.39, -0.2, -0.01]}, "conductivity_mass_in_electron_masses": {"300 K": [1.7, 1.7, 1.7, 1.8], "600 K": [2.0, 2.0, 2.0, 2.2], "900 K": [2.6, 2.6, 2.6, 2.9]}, "seebeck_mass_in_electron_masses": {"300 K": [4.1, 4.1, 4.0, 3.3], "600 K": [3.4, 3.4, 3.3, 3.1], "900 K": [3.3, 3.3, 3.2, 3.2]}, "highest_power_factor_over_relaxation_time_1e10_W_per_m_K2_s": {"300 K": 17, "600 K": 30, "900 K": 38}, "doping_at_that_power_factor_per_cm3": {"300 K": 4e+20, "600 K": 7e+20, "900 K": 1e+21}, "seebeck_coefficient_at_that_power_factor_microvolt_per_K": {"300 K": 168, "600 K": 178, "900 K": 198}, "gap_of_these_bands_eV": 1.3}, "structure": {"cell": {"a": 7.157, "c": 5.05}, "sites": [["Ca", "6h", 0.3515, 0.069, 0.25], ["Ga", "2c", "1/3", "2/3", 0.25], ["N", "6h", 0.0832, 0.6934, 0.25]], "relaxed_in": "r²SCAN", "starting_structure": "a calculated one from the Materials Project"}, "ground_state": {"method": "r²SCAN", "program": "dft", "energy_above_hull_meV_per_atom": 0, "magnetic_order": "none"}, "notes_on_the_results": {"notes": ["The undoped crystal's own electrons and holes change the coefficient by 10 μV/K or more up to 10¹⁸ per cm³ at 900 K, and the second set's often at heavier doping and lower temperature too. Those values hang on the gap, and on giving electrons and holes the same relaxation time. r²SCAN usually makes a gap too narrow. HSE06 gives these bands a gap of 1.86 eV.", "The bands have a gap of 1.30 eV, against a gap of 1.30 eV without spin–orbit coupling.", "Within 0.3 eV of their top, the valence bands have maxima at M (one valley), at M (3 valleys, 0.06 eV lower) and at a point near k = (0.05, 0.25, 0) (3 valleys, 0.23 eV lower). Here k is in the reciprocal axes of the conventional cell. Valleys with a barrier of under 15 meV between them count as one.", "The undoped values hang on the gap, and the coefficient above all on the assumption that electrons and holes have the same relaxation time. At 900 K they hold only for a perfect crystal, since a real one's defects can outnumber so few carriers. At 300 and 600 K the gap is too wide for the sums to give them.", "The highest power factor is sought among the dopings of 10¹⁷ to 10²¹ per cm³ that give the coefficient the carriers' own sign, and leave the Fermi level within 0.5 eV of the gap. At 900 K it is still rising at one of those limits.", "The remaining notes are on the crystal's structure and ground state.", "Learned potentials relaxed some other structures of this formula and put them higher, and DFT didn't calculate them, so one may still be lower."]}, "run_times": {"this_property": ["r²SCAN+SOC single point with band energies, 3 runs (14 atoms, 80 k-points): from 9 s (bands at 6 k-points) to 22 s (bands at 74 k-points) on 16 vCPUs (AMD EPYC), summing to 45 s.", "BoltzTraP2, band interpolation and Boltzmann transport (14 atoms, 13 bands, 70 irreducible k-points): 6 s on 4 vCPUs (AMD EPYC).", "BoltzTraP2, band interpolation and search for valleys (14 atoms, 13 bands, 70 irreducible k-points): 3 s on 4 vCPUs (Intel Xeon).", "Together these used 13 vCPU-minutes."]}}